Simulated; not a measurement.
{"formula": "BeO", "space_group": "P6_3mc", "property": "relaxed structure and ground state", "method": {"name": "r²SCAN", "program": "ABINIT 10.8.3", "in_general": "The crystal is relaxed with density functional theory in ABINIT, a plane-wave PAW code, using r²SCAN, a meta-GGA functional, with spin. DFT starts from a learned potential's guess (PET-MAD or PET-OMat) where that lies near the starting structure, and from the starting structure too where the guess goes far. A few collinear magnetic orders are tried wherever a moment survives, and the relaxation keeps the starting symmetry unless such an order lowers it. All this is at 0 K, for perfectly ordered crystals, without zero-point energy, spin–orbit coupling, a Hubbard U or long-range dispersion forces. ABINIT's PAW files are the JTH set, which was made with PBE.", "caveats": ["With this program's PAW files, the formation energies of some oxides, nitrides and fluorides lay 0.04 to 0.07 eV per atom from another program's in tests."]}, "values": {"volume_Å3_per_atom": 6.86, "density_g_per_cm3": 3.03, "formation_energy_eV_per_atom": -2.973, "band_gap_eV": 8.53, "least_direct_gap_eV": 8.53, "magnetic_order": "none"}, "structure": {"cell": {"a": 2.692, "c": 4.372}, "sites": [["Be", "2b", "1/3", "2/3", 0], ["O", "2b", "1/3", "2/3", 0.3778]], "relaxed_in": "r²SCAN", "starting_structure": "a measured one from the Crystallography Open Database", "before_relaxation": {"space_group": "P6_3mc", "cell": {"a": 2.698, "c": 4.38}, "sites": [["Be", "2b", "1/3", "2/3", 0], ["O", "2b", "1/3", "2/3", 0.378]]}}, "measured": ["Measured at an unlisted temperature: a = 2.698 Å and c = 4.380 Å (Wyckoff, Crystal Structures, volume 1, 1963; COD 9008861). The relaxed volume is 0.6% smaller. In the measured cell, the relaxed fractional coordinates put every atom within 0.01 Å of its measured place."], "notes_on_the_results": {"notes": ["Relaxed BeO: space group P6_3mc, 4 atoms in the primitive cell, 6.86 Å³ per atom, 3.03 g/cm³", "Neighbours: Be has 4 O (3 at 1.64 and 1 at 1.65 Å) [BeO₄ tetrahedron]. O has 4 Be (3 at 1.64 and 1 at 1.65 Å). The shortest Be–Be distance is 2.68 Å.", "Formation energy: −2.973 eV per atom, from hcp Be (space group P6_3/mmc) and O₂ molecules.", "Magnetism: no moments survive from a start with parallel spins.", "Band gap (r²SCAN): 8.53 eV, direct, at Γ."]}, "run_times": {"this_calculation": ["ABINIT, r²SCAN single point, 2 runs (4 atoms): 23 s (847 k-points) and 26 s (245 k-points, spin-polarised, light settings) on 16 vCPUs (AMD EPYC).", "The learned potential PET-OMat, finite-difference Hessian to precondition DFT's relaxation (4 atoms): 9 s on 4 vCPUs (AMD EPYC).", "ABINIT, r²SCAN relaxation (4 atoms, 245 k-points, 2 steps): 28 s on 16 vCPUs (AMD EPYC).", "ABINIT, r²SCAN single point with band energies (4 atoms, 486 k-points, bands at 177 k-points): 35 s on 16 vCPUs (AMD EPYC).", "Together these used 30 vCPU-minutes."]}}